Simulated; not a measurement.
{"formula": "InP3", "space_group": "R-3m", "property": "Seebeck coefficient against doping and temperature", "of": {"carriers": "holes"}, "method": {"name": "Boltzmann equation at a constant relaxation time, on r²SCAN's bands with spin–orbit coupling", "program": "The DFT code and BoltzTraP2 26.3.1", "known_error": "In our tests on six undoped semimetals at 300 K, it had the wrong sign in four, and missed the measured coefficients by 9 to 177 μV/K. In later tests with the DFT code on ScAs and WSi₂, whose bands overlap by over 1 eV, it had the right signs, and missed their small coefficients by up to 7 μV/K. Our only test on a doped crystal whose bands overlap by over 0.1 eV in r²SCAN was Cu₃SbSe₄, which is really a semiconductor, and there it missed measured coefficients by up to 340 μV/K."}, "notes": ["Each mass is that of one parabolic band with as many holes and the same conductivity or Seebeck coefficient. Those are of the holes alone, and count the undoped crystal's own among them.", "The values without an axis are for grains of all orientations side by side.", "While one sign of carrier conducts, the coefficient depends on how the relaxation time changes with energy, and not on its length. The second set of values has scattering in proportion to the density of states, which in doped crystals missed measurements by more, nearly always falling short, and sometimes had the wrong sign. Among undoped semimetals it had the measured sign in CoSi, NbP, NbAs, TaAs and ScAs, but on r²SCAN's bands not in Fe₂VAl.", "Doping only moves the Fermi level in the static crystal's bands, which is crude at 10²¹ per cm³. Phonon drag and polarons are left out, and whether the crystal can be so doped or so heated isn't calculated."], "caution": "Some of these results are doubtful; see the notes after them.", "values": {"net_doping_per_cm3": [1e+18, 1e+19, 1e+20, 1e+21], "seebeck_coefficient_microvolt_per_K": {"300 K": [13, 13, 17, 26], "600 K": [23, 23, 28, 43], "900 K": [27, 28, 32, 55]}, "seebeck_coefficient_with_scattering_by_density_of_states_microvolt_per_K": {"300 K": [-37, -37, -36, 5], "600 K": [-62, -62, -60, -23], "900 K": [-77, -77, -77, -54]}, "seebeck_coefficient_by_axis_microvolt_per_K": {"a": {"300 K": [13, 13, 17, 28], "600 K": [23, 23, 28, 46], "900 K": [27, 28, 33, 58]}, "c": {"300 K": [14, 14, 16, 20], "600 K": [23, 24, 27, 36], "900 K": [27, 27, 31, 48]}}, "conductivity_over_relaxation_time_1e18_per_ohm_m_s": {"300 K": [61, 61, 63, 91], "600 K": [64, 64, 66, 91], "900 K": [68, 68, 69, 90]}, "conductivity_over_relaxation_time_by_axis_1e18_per_ohm_m_s": {"a": {"300 K": [60, 60, 62, 93], "600 K": [64, 64, 66, 92], "900 K": [68, 69, 70, 92]}, "c": {"300 K": [63, 63, 65, 89], "600 K": [64, 64, 66, 87], "900 K": [66, 67, 68, 87]}}, "undoped_seebeck_coefficient_microvolt_per_K": {"300 K": 13, "600 K": 23, "900 K": 27}, "undoped_seebeck_coefficient_with_scattering_by_density_of_states_microvolt_per_K": {"300 K": -37, "600 K": -62, "900 K": -77}, "undoped_seebeck_coefficient_by_axis_microvolt_per_K": {"a": {"300 K": 13, "600 K": 23, "900 K": 27}, "c": {"300 K": 14, "600 K": 23, "900 K": 27}}, "undoped_conductivity_over_relaxation_time_1e18_per_ohm_m_s": {"300 K": 61, "600 K": 64, "900 K": 68}, "undoped_conductivity_over_relaxation_time_by_axis_1e18_per_ohm_m_s": {"a": {"300 K": 60, "600 K": 64, "900 K": 68}, "c": {"300 K": 63, "600 K": 64, "900 K": 66}}, "undoped_carriers_of_each_sign_per_cm3": {"300 K": 3.8e+20, "600 K": 4.1e+20, "900 K": 4.5e+20}, "fermi_level_below_the_valence_band_top_eV": {"300 K": [0.2, 0.2, 0.22, 0.33], "600 K": [0.18, 0.18, 0.2, 0.32], "900 K": [0.15, 0.16, 0.17, 0.3]}, "conductivity_mass_in_electron_masses": {"300 K": [0.59, 0.59, 0.6, 0.61], "600 K": [0.6, 0.6, 0.6, 0.63], "900 K": [0.62, 0.62, 0.63, 0.67]}, "seebeck_mass_in_electron_masses": {"300 K": [1.4, 1.4, 1.5, 1.9], "600 K": [1.5, 1.5, 1.6, 1.8], "900 K": [1.6, 1.6, 1.6, 1.8]}, "highest_power_factor_over_relaxation_time_1e10_W_per_m_K2_s": {"300 K": 6.0, "600 K": 17, "900 K": 27}, "doping_at_that_power_factor_per_cm3": {"300 K": 9e+20, "600 K": 1e+21, "900 K": 1e+21}, "seebeck_coefficient_at_that_power_factor_microvolt_per_K": {"300 K": 26, "600 K": 43, "900 K": 55}, "overlap_of_these_bands_eV": 0.92}, "structure": {"cell": {"a": 7.487, "c": 10.077}, "sites": [["In", "6c", 0, 0, 0.2284], ["P", "18h", 0.1488, 0.8512, 0.553]], "relaxed_in": "r²SCAN", "starting_structure": "a measured one from the Crystallography Open Database"}, "ground_state": {"method": "r²SCAN", "program": "dft", "energy_above_hull_meV_per_atom": 44, "magnetic_order": "none"}, "notes_on_the_results": {"notes": ["The undoped crystal's own electrons and holes change the coefficient by 10 μV/K or more up to 10²¹ per cm³ at 300 K, up to 10²¹ at 600 K and up to 10²¹ at 900 K, and the second set's often at heavier doping and lower temperature too. Those values hang on the overlap, and on giving electrons and holes the same relaxation time. r²SCAN can close a real gap. HSE06 gives these bands no gap.", "The bands have an overlap of 0.92 eV, against an overlap of 0.70 eV without spin–orbit coupling. A narrow gap or an overlap can change much with the method, and these results with it.", "Within 0.3 eV of their top, the valence bands have maxima at the zone-boundary point k = (0, 0, 1.5) (one valley, shared by 2 bands), at the zone-boundary point k = (0, 0, 1.5) (one valley, 0.22 eV lower) and at the zone-boundary point k = (0, 0, 1.5) (one valley, 0.28 eV lower). Here k is in the reciprocal axes of the conventional cell. Valleys with a barrier of under 15 meV between them count as one.", "BoltzTraP2 interpolated the bands from 713 k-points that symmetry leaves distinct, and misses further points in and around the overlap by about 5 meV.", "If the real crystal has a gap, even HSE06 may leave it too narrow or closed, since the structure was relaxed without one, which can move the bonds that set it.", "The undoped values hang on the overlap, and the coefficient above all on the assumption that electrons and holes have the same relaxation time. At 300, 600 and 900 K the two sets disagree even in its sign, so the bands alone don't settle it.", "The highest power factor is sought among the dopings of 10¹⁷ to 10²¹ per cm³ that give the coefficient the carriers' own sign, and leave the Fermi level within 0.5 eV of the overlap. At 600 and 900 K it is still rising at one of those limits. At 300, 600 and 900 K its coefficient is under 100 μV/K in size, so the carriers' own conduction of heat would leave a poor thermoelectric."]}, "run_times": {"this_property": ["r²SCAN+SOC single point with band energies, 4 runs (8 atoms, 400 k-points): from 12 s (bands at 35 k-points) to 28 s (bands at 255 k-points) on 16 vCPUs (AMD EPYC), summing to 89 s.", "BoltzTraP2, band interpolation and Boltzmann transport (8 atoms, 9 bands, 713 irreducible k-points): 19 s on 4 vCPUs (AMD EPYC).", "BoltzTraP2, band interpolation and search for valleys (8 atoms, 9 bands, 713 irreducible k-points): 19 s on 4 vCPUs (AMD EPYC).", "Together these used 26 vCPU-minutes."]}}